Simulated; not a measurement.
{"material": "amorphous As₅₀Ge₂₀Te₃₀", "nominal_atomic_percent": {"As": 50.0, "Ge": 20.0, "Te": 30.0}, "how_its_cells_were_made": "A learned potential (a NEP) cooled 6 melts of about 100 atoms (starting temperature 1200 K) at 0.7 K/ps, under 0.3 GPa, and another, PET-MAD, annealed them. VASP, in r²SCAN+rVV10 without spin, then relaxed each glass's atoms and volume at 0 K. The melts were cooled under a load, which was chosen to bring six trial glasses near their measured densities. So fast a quench leaves more disorder than a real glass has, and the composition may really crystallise or unmix.", "cells": 6, "density": {"method": "The volume that VASP's r²SCAN+rVV10 gave after the learned potential's quench.", "known_error": "It was about 4% under the measured density in 32 chalcogenide glasses and films.", "g_per_cm3": 5.18}, "thermal_conductivity": {"method": "Calculated by the harmonic theory of Allen and Feldman, in r²SCAN+rVV10 without spin, by our plane-wave PAW DFT code. That relaxed each cell's atoms again at its volume, to 0.003 eV/Å, and found its force constants by perturbation theory, at 300 eV and Γ. They were interpolated to 4×4×4 wavevectors, with the long-ranged forces of the Born charges. Those forces are left out in cells 1, 2, 3, 4 and 5, where the filled and empty levels at that k-point, which may be a defect's, lie within 0.5 eV, and the levels there are smeared by 0.05 eV. A mode's diffusivity sums its couplings to the others by the heat flux, and we gave that sum's delta function a Gaussian's standard deviation of 0.4 to 0.41 meV, which is four spacings of the lower half of the modes. The modes have Bose–Einstein statistics, and the structure is frozen at every temperature. Anharmonicity, the long free paths of sound waves, any electrons' heat and a film's interfaces are left out.", "known_error": "It usually reads low, and it failed its check on changes. For about 35 chalcogenide glasses and films at room temperature, it gave a median of about 0.75 of the measured value, and 0.6 to 1.15 for eight in ten. Most bulk selenides read about 0.7, as did Ge₂Sb₂Te₅, the best-measured film, while one laboratory's films and two Te-rich glasses mostly read high. It followed the changes among bulk Ge–Ga–Se glasses, but among like tellurides it did worse than assuming none. Other temperatures are unchecked, and many such glasses soften or crystallise below 600 K.", "numerical_tests": "In tests on about ten chalcogenide cells, another k-point moved the value at 300 K by up to 4%, and the recommended 500 eV by about 1% at most. Leaving out the Born charges' forces lowered it by 2 to 6%. VASP's force constants, with our own sum, gave 7% more in one cell. Twice the atoms moved GeSe₂'s by −1 ± 3%.", "at_300_k_w_per_m_k": 0.155, "its_standard_error_over_the_cells": 0.004, "by_cell_at_300_k_w_per_m_k": {"1": 0.162, "2": 0.158, "3": 0.145, "4": 0.165, "5": 0.157, "6": 0.144}, "thermal_diffusivity_at_300_k_mm2_per_s": 0.114, "by_temperature_w_per_m_k": {"100 K": 0.141, "150 K": 0.149, "200 K": 0.153, "250 K": 0.155, "300 K": 0.155, "400 K": 0.156, "500 K": 0.157, "600 K": 0.157}}, "minimum_thermal_conductivity": {"method": "Cahill and Pohl's formula, for comparison, with the speeds of sound from Voigt's averages of VASP's r²SCAN+rVV10 elastic constants. For those a learned potential proposed how the ions follow a strain.", "known_error": "It reads high. For about 35 chalcogenides, the value at 300 K was a median 1.3 times the measured one, and 1.1 to 2.1 for eight in ten. Such cells' Young's moduli average about 14% under the measured ones, so the speeds are probably a little low.", "longitudinal_and_transverse_speeds_km_per_s": [2.65, 1.48], "at_300_k_w_per_m_k": 0.33, "at_high_temperature_w_per_m_k": 0.33}, "thermodynamics": {"method": "Our harmonic sums over the same r²SCAN+rVV10 modes of our DFT code, at constant volume.", "known_error": "They weren't checked against measurements. They leave out anharmonicity, expansion, the glass transition and the configurational entropy.", "heat_capacity_j_per_g_k": {"100 K": 0.197, "150 K": 0.233, "200 K": 0.25, "250 K": 0.259, "300 K": 0.264, "400 K": 0.269, "500 K": 0.272, "600 K": 0.273}, "vibrational_entropy_at_300_k_j_per_k_and_mole_of_atoms": 41.3, "zero_point_energy_mev_per_atom": 25.3}, "vibrations": {"method": "Our sums over the same harmonic r²SCAN+rVV10 modes and Allen–Feldman diffusivities of our DFT code, with the cells pooled. A participation ratio is 1 where all atoms share a mode's energy equally.", "known_error": "They weren't checked against measurements. In four cells of various glasses, VASP's wavenumbers agreed within about 5 cm⁻¹ (root mean square). So small a cell describes the lowest band poorly, and overstates a localised mode's participation ratio.", "columns": ["per cent of the modes", "their mean diffusivity in mm²/s", "per cent of the conductivity at 300 K", "their mean participation ratio at Γ", "per cent of the infrared intensity at Γ, by the Born charges of cell 6"], "by_wavenumber_per_cm": {"0 to 20": [1.5, 0.634, 8.8, 0.28, 0.7], "20 to 40": [7.9, 0.326, 23.6, 0.38, 2.2], "40 to 60": [11.4, 0.224, 23.4, 0.4, 4.9], "60 to 80": [11.8, 0.165, 17.8, 0.44, 6.6], "80 to 100": [9.9, 0.12, 10.8, 0.43, 4.3], "100 to 120": [6.9, 0.079, 5.0, 0.36, 4.3], "120 to 140": [4.7, 0.036, 1.5, 0.22, 6.8], "140 to 160": [4.8, 0.025, 1.0, 0.16, 16.4], "160 to 180": [4.6, 0.022, 0.9, 0.12, 11.3], "180 to 200": [7.2, 0.023, 1.4, 0.14, 14.0], "200 to 220": [8.9, 0.028, 2.1, 0.18, 7.8], "220 to 240": [9.7, 0.027, 2.2, 0.18, 11.0], "240 to 260": [7.8, 0.021, 1.3, 0.14, 6.1], "260 to 280": [2.8, 0.008, 0.2, 0.06, 3.1], "280 to 300": [0.2, 0.0, 0.0, 0.03, 0.4]}}, "run_times": ["r²SCAN+rVV10 relaxation, perturbation theory and Allen–Feldman sums in our DFT code, 5 runs (100 atoms): 694 to 1,091 s each on 16 vCPUs (AMD EPYC).", "r²SCAN+rVV10 relaxation, perturbation theory with a field and Allen–Feldman sums in our DFT code (100 atoms): 1,063 s on 16 vCPUs (AMD EPYC)."]}